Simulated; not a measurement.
{"formula": "Ca5MgTe6", "space_group": "C2/m", "property": "point defect", "of": {"defect": "Te vacancy", "site": ["Te", "4i", 0.2592, 0, 0.7438]}, "method": {"name": "r²SCAN+rVV10 supercell at one k-point, searched from several starting structures in PBEsol, corrected for its size, and set against HSE06's band edges", "program": "VASP 6.6.1, with our DFT code for the band edges and the permittivity, and pydefect 0.10.1 for the correction", "known_error": "Seven anion vacancies' levels were 0.6 eV from measured ones on average; formation energies were 0.5 eV off for Schottky and Frenkel pairs, nearly all in halides, and a like calculation of neutral oxygen vacancies was 0.8 eV off."}, "notes": ["Only the nearest neighbours are listed, so longer bonds may be left out.", "The remaining notes are on the crystal's structure and ground state.", "The gap in r²SCAN+rVV10 is typically 20 to 30% too narrow, by our tests.", "With spin–orbit coupling a gap in r²SCAN+rVV10 is usually too narrow, so it needn't be nearer the real one than the gap without."], "caution": "Some of these results are doubtful; see the notes after them.", "structure": {"cell": {"a": 7.693, "b": 13.328, "c": 7.691, "beta": 109.49}, "sites": [["Ca", "2a", 0, 0, 0], ["Ca", "4g", 0, 0.3307, 0], ["Ca", "4h", 0, 0.166, 0.5], ["Mg", "2d", 0, 0.5, 0.5], ["Te", "4i", 0.2592, 0, 0.7438], ["Te", "8j", 0.2425, 0.3384, 0.7435]], "relaxed_in": "r²SCAN+rVV10", "starting_structure": "a calculated one from the Alexandria database"}, "values": {"host_band_gap_eV": 2.37, "stable_charges": [2, 1, 0], "further_charges_may_be_stable": true, "transition_levels": [{"charges": "+2/+1", "above_valence_band_eV": 1.26, "below_conduction_band_eV": 1.12}, {"charges": "+1/0", "above_valence_band_eV": 1.72, "below_conduction_band_eV": 0.65}], "formation_energy_with_fermi_level_at_valence_band_top_eV": {"+2": -0.69, "+1": 0.57, "0": 2.29}, "formation_energy_with_fermi_level_in_mid_gap_eV": 1.68, "growth_for_these_energies": {"favours_the_defect": "most", "chemical_potentials_from_elements_at_0_K_eV": {"Te": -2.06}, "in_equilibrium_with": ["the phases into which the crystal would decompose, in its place", "elemental Mg", "solid MgTe from the Materials Project"]}, "opposite_growth": {"chemical_potentials_from_elements_at_0_K_eV": {"Te": -0.09}, "in_equilibrium_with": ["the phases into which the crystal would decompose, in its place", "solid MgTe from the Materials Project", "solid MgTe₂ from the Materials Project"], "adds_to_formation_energy_eV": 1.97}, "unpaired_electrons": {"+2": 0, "+1": 1, "0": 0}, "capture_of_a_carrier": {"charge_before": 1, "captures": "hole", "zero_phonon_line_eV": 1.26, "relaxation_energy_eV": 0.63, "mean_phonon_energy_meV": 20, "huang_rhys_factor": 31.4, "classical_barrier_to_nonradiative_capture_eV": 0.16, "emission_peak_if_radiative_eV": 0.63, "emission_width_at_300_K_eV": 0.43}}, "ground_state": {"method": "r²SCAN+rVV10", "program": "our DFT code", "energy_above_hull_meV_per_atom": 21, "magnetic_order": "none"}, "repeats": [{"of": "the study of a defect", "report": ["With r²SCAN+rVV10, our DFT code recomputed the charge states that are stable or nearly so, on VASP's structures, with its own PAW files and elemental energies. The conditions of growth, the permittivity and HSE06's shift of the band edges weren't recomputed. Our DFT code's orbitals weren't examined, so VASP's runs decide which states count, and which of them move with a band edge. VASP's values are in brackets. Counting from the valence-band top, it has (+2/+1) at 1.29 eV (1.26 eV); (+1/0) at 1.73 eV (1.72 eV). The defect's formation energy in mid-gap is 1.67 eV (1.68 eV), and its emission peaks at 0.64 eV (0.63 eV). The band is 0.44 eV wide (0.43 eV) at 300 K, but that keeps the phonons' energy from VASP's forces. The light is that of the transition that was picked from VASP's levels, and its relaxation is 0.65 eV (0.63 eV).", "VASP finds no acceptor level, and the states that our DFT code repeated give none."], "run_times": {"this_calculation": ["Our DFT code, r²SCAN+rVV10 single point, 5 runs (1 k-point): from 38 s (47 atoms, charged cell) to 76 s (47 atoms, spin-polarised, charged cell) on 4 vCPUs (Intel Xeon), summing to 4.0 min.", "pydefect, finite-size charge corrections, 3 runs: 2 to 4 s each on 4 vCPUs (Intel Xeon), summing to 8 s.", "Our DFT code, r²SCAN+rVV10 single point with band energies (12 atoms, 4×4×4 k-mesh, bands at 4 k-points): 23 s on 4 vCPUs (Intel Xeon).", "Our DFT code, r²SCAN+rVV10 single point with band energies (12 atoms, 4×4×4 k-mesh, bands at 26 k-points): 16 s on 16 vCPUs (Intel Xeon).", "Together these used 22 vCPU-minutes."]}}], "notes_on_the_results": {"notes": ["Charges from +2 to 0 were calculated, in a supercell of 48 atoms whose images lie 11.8 Å apart. There, at one mean-value k-point, away from Γ, VASP relaxed nine defect structures with PBEsol, and then, with r²SCAN+rVV10, the best at each charge that the defect held. A relaxation stops, often at its first step in the second functional, once it is predicted to gain under 4 meV more in the first or 8 meV in the second, and that gain is counted. One that runs out of steps may have up to 50 meV left. The size correction (after Kumagai and Oba) uses a static permittivity of 13.2 to 13.5 by axis. Of two sites it is on the one that is lowest at a charge of +2, by 0.13 eV in PBEsol. Its other charges were started only there, and on another site its levels may differ.", "Aligned by the mean electrostatic potential, HSE06's valence-band top lies 0.24 eV below r²SCAN+rVV10's, and its conduction-band bottom 0.17 eV above r²SCAN+rVV10's, whose gap is 1.96 eV with the supercell's settings. These values leave out spin–orbit coupling, which narrows the ground state's gap by 0.27 eV. Unless it is said below, a deep level stays put while those edges move, so its depth changes by that edge's shift.", "At a charge of +2, its nearest Mg (at first 3.04 Å away) moves about 0.4 Å outwards, and its 5 nearest Ca (at first 3.15 to 3.24 Å away) move about 0.25 Å outwards. At a charge of +1, with one unpaired electron and 52% of the atoms' spin on five Ca, its nearest Mg (at first 3.04 Å away) moves about 0.3 Å outwards, and its 5 nearest Ca (at first 3.15 to 3.24 Å away) move about 0.05 Å outwards. At a charge of 0, one Mg atom nearby moves 1.1 Å towards the site, and then has 4 Te at 3.22 Å and 4 Ca at 3.75 to 3.80 Å.", "These energies put the crystal 21 meV per atom above its competing phases of other formulas, which is within the functional's error, so it is taken as level with them, which narrows the chemical potentials' range or fixes them.", "At a charge of +1 the defect can capture a hole from the valence-band top, which frees 1.26 eV. The atoms then move, by 4.1 amu^½ Å in mass-weighted distance, and give 0.63 eV to phonons, so the emission peaks at 0.63 eV. Of that relaxation, 0.19 eV is the correction for the cell's size, mostly for the ions' polarisation beyond it. The motion and its forces are only those within the cell. By the forces that set off that motion, the phonons' mean energy is 20 meV, and so the Huang–Rhys factor is 31. That makes the band 0.26 eV wide at half its height in the cold, and 0.43 eV at 300 K. The two states' parabolas cross 0.16 eV up, which is the classical barrier to capture without light. Any error in HSE06's gap passes into these energies. Stiff modes rule the phonons' mean energy, so the Huang–Rhys factor is a lower bound. In our tests in GaN, this method's emission peaks were 0.15 to 0.9 eV too low.", "No run was made at a negative charge, since the search stops where PBEsol shows no level of the defect's own for more electrons, so such a state isn't ruled out.", "With the Fermi level less than 0.35 eV above the valence-band top its energy is below zero, so it would form until it had pushed the Fermi level back."]}, "run_times": {"this_property": ["Our DFT code, r²SCAN single point, 2 runs (12 atoms): 12 s (3×3×3 k-mesh) and 20 s (5×5×5 k-mesh) on 4 vCPUs (AMD EPYC).", "Our DFT code, r²SCAN single point with band energies (12 atoms, 3×3×3 k-mesh, bands at 73 k-points): 13 s on 16 vCPUs (AMD EPYC).", "Our DFT code, r²SCAN single point with band energies, 2 runs (12 atoms, 3×3×3 k-mesh): 17 s (bands at 23 k-points) and 18 s (bands at 32 k-points) on 4 vCPUs (AMD EPYC).", "Our DFT code, HSE06 single point with band energies, 2 runs (12 atoms, 3×3×3 k-mesh): 82 s (bands at 1 k-point) and 2.7 min (bands at 3 k-points) on 16 vCPUs (AMD EPYC).", "Our DFT code, r²SCAN single point with band energies (12 atoms, 4×4×4 k-mesh, bands at 4 k-points): 11 s on 4 vCPUs (AMD EPYC).", "Our DFT code, r²SCAN DFPT Γ-point phonons, permittivity and Born charges with their ground state (12 atoms, 36 k-points, further k-points of its own for the field's response): 73 s on 16 vCPUs (AMD EPYC).", "pydefect, finite-size charge corrections, 10 runs: 2 to 3 s each on 4 vCPUs, summing to 22 s.", "Its runs, timed or not, include those on the perfect crystal, and any on an element, but not those behind its hull of competing phases."]}}